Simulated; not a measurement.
{"formula": "Pd5CuAl4", "space_group": "P4/mmm", "property": "plasma frequency and Fermi velocity", "method": {"name": "r²SCAN", "program": "The DFT code and BoltzTraP2 26.3.1", "known_error": "In our tests on 28 metals, its plasma frequencies missed the measured ones by 13% in the median and were mostly too high, most of all in the magnets Fe and FeSn, at 1.7 and 2.6 times the measured."}, "notes": ["BoltzTraP2 interpolated the bands from 2392 irreducible k-points. The sums over the Fermi surface are at 300 K, without spin–orbit coupling. The plasma frequency is Drude's, unscreened. All electrons are taken to have one mean free path λ, which isn't calculated. Correlations that make electrons heavier are left out."], "structure": {"cell": {"a": 3.052, "c": 14.992}, "sites": [["Pd", "1a", 0, 0, 0], ["Pd", "2g", 0, 0, 0.2032], ["Pd", "2g", 0, 0, 0.4001], ["Cu", "1d", 0.5, 0.5, 0.5], ["Al", "2h", 0.5, 0.5, 0.1019], ["Al", "2h", 0.5, 0.5, 0.3067]], "relaxed_in": "r²SCAN", "starting_structure": "a calculated one from the Alexandria database"}, "values": {"plasma_frequency_eV": 6.87, "rms_fermi_velocity_1e5_m_per_s": 8.93, "resistivity_times_mean_free_path_1e-16_ohm_m2": 9.76, "lowest_plasma_frequency_eV": 5.93, "highest_plasma_frequency_eV": 7.3, "resistivity_times_mean_free_path_along_best_axis_1e-16_ohm_m2": 8.68, "resistivity_times_mean_free_path_along_worst_axis_1e-16_ohm_m2": 13.0}, "ground_state": {"method": "r²SCAN", "program": "dft", "energy_above_hull_meV_per_atom": 32, "magnetic_order": "none"}, "notes_on_the_results": {"notes": ["The plasma frequency is 7.30 eV in the ab plane and 5.93 along c, with a root mean square of 6.87. On their own k-mesh, these sums have 0.32 states per eV and atom at the Fermi level.", "The resistivity times λ is 8.68 × 10⁻¹⁶ Ω m² in the ab plane and 13.0 along c, with a harmonic mean of 9.76."]}, "run_times": {"this_property": ["r²SCAN single point with band energies (10 atoms, 324 k-points, bands at 63 k-points): 14 s on 4 vCPUs (AMD EPYC).", "r²SCAN single point with band energies, 10 runs (10 atoms, 324 k-points): from 8 s (bands at 144 k-points) to 21 s (bands at 904 k-points) on 16 vCPUs (AMD EPYC), summing to 2.2 min.", "BoltzTraP2, band interpolation and Boltzmann transport, 5 runs (10 atoms): from 12 s (7 bands, 63 irreducible k-points) to 55 s (8 bands, 2,392 irreducible k-points) on 4 vCPUs (AMD EPYC), summing to 1.9 min.", "Together these used 44 vCPU-minutes."]}}